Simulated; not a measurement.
{"formula": "CeMn2Si2", "space_group": "I4/mmm", "property": "electric field gradients and quadrupole couplings", "method": {"name": "r²SCAN", "program": "dft", "known_error": "In our tests on 74 crystals, none a known magnet or with a U, 83 quadrupole couplings lay typically 10% from the measured ones, but small ones can be far off, and in four salts with nearly degenerate d orbitals Fe's Mössbauer splittings were mostly 1.6 to 3 times too large."}, "notes": ["The gradients are for atoms at rest. Vzz is the tensor's principal value of largest size. A coupling is the size of eQVzz/h, for the isotope's tabulated quadrupole moment Q (Stone, IAEA, INDC(NDS)-0833, 2021).", "Spin–orbit coupling is left out, which can move the gradients at and beside Ce. In our tests it moved some heavy elements' by next to nothing, and Bi's in Bi₂Se₃ by over half.", "The remaining notes are on the crystal's structure and ground state.", "r²SCAN leaves the 4f electron of trivalent Ce at the Fermi level, which can make an insulator a metal. A partly filled 4f shell has several states in r²SCAN, and a calculation can end in one that is up to 0.1 eV per atom above the lowest.", "r²SCAN can give a metal moments that are too large, or that the real one lacks, and can choose the wrong order.", "r²SCAN's large moments on Mn made several metals' volumes over 5% too large in our tests."], "caution": "Some of these results are doubtful; see the notes after them.", "values": {"sites": {"Ce": {"Vzz_1e21_V_per_m2": null}, "Mn": {"Vzz_1e21_V_per_m2": -1.1, "asymmetry": 0.0, "Vzz_axis": "along c", "isotope": "55Mn", "quadrupole_coupling_size_MHz": 8.77, "highest_NQR_line_MHz": 2.63}, "Si": {"Vzz_1e21_V_per_m2": 2.8, "asymmetry": 0.05}}}, "structure": {"cell": {"a": 4.134, "c": 10.425}, "sites": [["Ce", "2a", 0, 0, 0], ["Mn", "4d", 0, 0.5, 0.25], ["Si", "4e", 0, 0, 0.3827]], "relaxed_in": "r²SCAN", "starting_structure": "a calculated one from the Materials Project"}, "ground_state": {"method": "r²SCAN", "program": "dft", "energy_above_hull_meV_per_atom": 0, "magnetic_order": "ferrimagnetic", "kind_of_order_is_decided_in_this_method": false}, "notes_on_the_results": {"notes": ["In 10²¹ V/m², Vzz comes out as +0.81 (asymmetry 0.00) at Ce. That isn't given as a value, since the f shell may be partly filled, and this calculation can't be relied on for which of its orbitals are filled.", "By Löwdin's projections, Mn's d orbitals hold 5.64 electrons, and dxy + dx²−y² − (dxz + dyz)/2 − dz² is −0.09, with z along the axis of Vzz. These counts move charge from anions to cations, so they compare only between sites with like neighbours, and to about 0.03 electron. A positive imbalance makes Vzz more positive, but uneven p orbitals, which aren't counted, often outweigh it.", "At Si, a coarser mesh of k-points may change the gradient by up to a quarter, or by 0.04 × 10²¹ V/m² where it is small.", "The gradients are those of the magnetic state, whose order, uneven filling of the orbitals or slight distortion can give a site a gradient or an asymmetry that the structure's symmetry forbids. Where it makes a site's atoms differ, the largest is given. Vzz runs from −1.10 to −0.35 at Mn. An NQR line leaves out the hyperfine field of that order, which would split it.", "The remaining notes are on the crystal's structure and ground state.", "The magnetic order is undecided, since the lowest states are too close to rank with confidence."]}, "run_times": {"this_property": ["r²SCAN single point with electric field gradients (5 atoms, 4,608 k-points, spin-polarised): 44 s on 16 vCPUs (AMD EPYC).", "r²SCAN single point with electric field gradients (5 atoms, 2,025 k-points, spin-polarised): 1.9 min on 4 vCPUs (AMD EPYC).", "r²SCAN single point (5 atoms, 972 k-points, spin-polarised): 87 s on 4 vCPUs (AMD EPYC).", "Together these used 25 vCPU-minutes."]}}